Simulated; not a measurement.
{"formula": "Sr5AgZn2", "space_group": "I4/mcm", "property": "magnetic ground state among collinear orders", "method": {"name": "r²SCAN", "program": "dft", "known_error": "On metals with no moment on V to Ni or in an f shell in our tests, it told rightly whether a magnet has a net moment or is an antiferromagnet in 4 of 7, gave moments to 7 of 18 that have no magnetic order, and made weak magnets' moments several times too large. Its competing phases and elements may have used any of our builds. Put on one zero, their energies agreed within 0.13 meV per atom in nine of ten, but about one magnetic run in fifty ended in another state."}, "notes": ["The moments are spins alone, and a site's is that within a sphere whose radius is about 0.4 of its atom's shortest bond.", "A label such as Sr2 counts that element's sites, in the structure's order."], "caution": "Some of these results are doubtful; see the notes after them.", "structure": {"cell": {"a": 8.225, "c": 16.99}, "sites": [["Sr", "4c", 0, 0, 0], ["Sr", "16l", 0.1739, 0.6739, 0.1463], ["Ag", "4a", 0, 0, 0.25], ["Zn", "8h", 0.3918, 0.8918, 0]], "relaxed_in": "r²SCAN", "starting_structure": "a calculated one from the Alexandria database"}, "values": {"magnetic_order": "antiferromagnetic", "kind_of_order_is_decided_in_this_method": true, "net_moment_μB_per_formula_unit": 0.0, "site_moments_μB": {"Sr2": [0.01, -0.01], "Zn": [0.03, -0.03]}, "list_of_orders": [{"order": "the ground state's order (spins opposed in all of the Zn–Zn pairs at 2.53 Å, half at 4.72 Å and all at 6.68 Å)", "energy_meV_per_magnetic_atom": -13.9}, {"order": "spins opposed in all of the Zn–Zn pairs at 2.53 Å, half at 4.72 Å and half at 6.68 Å", "energy_meV_per_magnetic_atom": -7.9}, {"order": "spins opposed in all of the Zn–Zn pairs at 2.53 Å and half at 6.68 Å", "energy_meV_per_magnetic_atom": -3.1}, {"order": "parallel spins", "energy_meV_per_magnetic_atom": 0}]}, "ground_state": {"method": "r²SCAN", "program": "dft", "energy_above_hull_meV_per_atom": null}, "notes_on_the_results": {"notes": ["By their coarse meshes of k-points, the list's energies can be several meV off.", "Spins are opposed in all of the Zn–Zn pairs at 2.52 Å. Each spin is spread over several atoms or lies between them. The spin density's absolute value adds up to 1.58 μB per formula unit, and the moments within atomic spheres, without their signs, to 0.12. The state that counts as parallel spins has a net moment of 0.65 μB per formula unit, though part of that state's own spin density is opposed, so that its absolute value adds up to 1.18. DFT often gives a metal weak moments that the real one lacks, so this one's may not be real.", "This is the lowest state found from 14 collinear starts. The list's distances and energies, per Zn, are from rougher runs with fewer k-points, on the structure relaxed from parallel spins. With the two compared states relaxed and with the full k-points, this state lies 12.5 meV per Zn below parallel spins. Most of the moment lies outside the spheres of the atoms that count as magnetic, so these energies aren't couplings between those atoms' spins. The list leaves out the starts that lost their opposed spins, or that were compared only on other k-points, and some higher states."]}}